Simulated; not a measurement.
{"formula": "Y3IrAl3Si2", "space_group": "P-62m", "property": "relaxed structure and formation energy", "method": {"name": "r²SCAN", "program": "dft", "known_error": "On alloys and other crystals with few anions or none in our tests, it missed measured formation enthalpies by 0.05 eV per atom and volumes by 1.5% on average. Its competing phases and elements may have used one too. Put on one zero, their energies agreed within 0.13 meV per atom in nine of ten, but about one magnetic run in fifty ended in another state."}, "notes": ["A learned potential took the relaxation's first steps, and DFT finished it. No distortion of lower symmetry was looked for, except any that an order of spins or orbitals brings, so the crystal may be unstable against one.", "The values with spin–orbit coupling rest on a further run, with no atom moved. All the others leave it out.", "The hull is built from a list of measured and predicted phases of these elements, in the same method. Most of those were relaxed by a learned potential and then loosely by DFT, which in a few left the potential's cell as it was.", "In our tests the cohesive energies of 22 transition metals missed by 0.4 eV per atom on average, and a compound carries its elements' errors in proportion.", "The states at the Fermi level are averaged over about 0.1 eV.", "Our list of phases has no other structure of this formula, so none was compared."], "structure": {"cell": {"a": 6.898, "c": 4.221}, "sites": [["Y", "3f", 0.417, 0, 0], ["Ir", "1a", 0, 0, 0], ["Al", "3g", 0.7695, 0, 0.5], ["Si", "2d", "1/3", "2/3", 0.5]], "relaxed_in": "r²SCAN", "before_relaxation": {"source": "a calculated one from the Open Quantum Materials Database", "space_group": "P-62m", "cell": {"a": 6.919, "c": 4.222}, "sites": [["Y", "3f", 0.4171, 0, 0], ["Ir", "1a", 0, 0, 0], ["Al", "3g", 0.7678, 0, 0.5], ["Si", "2d", "1/3", "2/3", 0.5]]}}, "values": {"formation_energy_eV_per_atom": -0.932, "energy_above_hull_meV_per_atom": 0, "cohesive_energy_eV_per_atom": 5.33, "band_gap_eV": 0.0, "states_at_fermi_level_per_eV_per_atom": 0.24, "unenhanced_sommerfeld_coefficient_mJ_per_K2_per_mol_of_atoms": 0.57, "density_g_per_cm3": 5.69, "volume_Å3_per_atom": 19.33, "magnetic_order": "none", "formation_energy_with_spin_orbit_eV_per_atom": -0.93, "band_gap_with_spin_orbit_eV": 0.0, "states_at_fermi_level_with_spin_orbit_per_eV_per_atom": 0.25, "dimensions_of_bonding": 3, "is_polar": false, "nearest_neighbours_Å": {"Ir–Al": 2.64, "Al–Si": 2.72, "Y–Ir": 2.88}, "neighbours": {"Y": "1 Ir at 2.88 Å, 4 Si at 2.96 Å, 6 Al (2 at 3.22 and 4 at 3.27 Å) and 4 Y at 3.59 Å", "Ir": "6 Al at 2.64 Å and 3 Y at 2.88 Å", "Al": "2 Ir at 2.64 Å, 2 Si at 2.72 Å, 2 Al at 2.75 Å and 6 Y (2 at 3.22 and 4 at 3.27 Å)", "Si": "3 Al at 2.72 Å and 6 Y at 2.96 Å"}, "shortest_distances_of_other_pairs_Å": {"Si–Si": 3.98}, "lowest_mixture_of_other_formulas": [{"formula": "YSi", "space_group": "Cmcm", "share_of_atoms": 0.444, "formation_energy_eV_per_atom": -0.9, "structure_is_from": "the Materials Project"}, {"formula": "Y2Ir3Al9", "space_group": "Cmcm", "share_of_atoms": 0.389, "formation_energy_eV_per_atom": -0.941, "structure_is_from": "the Materials Project"}, {"formula": "Y2IrAl3", "space_group": "P6_3/mmc", "share_of_atoms": 0.167, "formation_energy_eV_per_atom": -0.832, "structure_is_from": "OQMD"}], "energy_above_that_mixture_meV_per_atom": -28}, "notes_on_the_results": {"notes": ["The formation energy is relative to hcp Y (ferromagnetic in r²SCAN, unlike the real metal; the moments lower it by about 40 meV per atom), fcc Ir, fcc Al and diamond Si.", "The relaxed crystal is itself among the listed phases, one from OQMD.", "No lower state came from starting with parallel spins."]}, "run_times": {"relaxation_and_ground_state": ["The learned potential PET-MAD, first guess at the structure, which DFT may not use (9 atoms): 9 s on 4 vCPUs (AMD EPYC).", "r²SCAN single point, 5 runs (9 atoms): from 9 s (225 k-points, light settings) to 20 s (96 k-points, spin-polarised) on 4 vCPUs (AMD EPYC), summing to 81 s.", "r²SCAN relaxation (9 atoms, 324 k-points, 4 steps): 19 s on 4 vCPUs (AMD EPYC).", "r²SCAN single point with band energies (9 atoms, 360 k-points, bands at 134 k-points): 11 s on 16 vCPUs (AMD EPYC).", "r²SCAN single point with density of states (9 atoms, 175 k-points, 1,400-point k-mesh for the density of states): 20 s on 4 vCPUs (AMD EPYC).", "r²SCAN+SOC single point with density of states (9 atoms, 175 k-points, 1,400-point k-mesh for the density of states): 19 s on 16 vCPUs (AMD EPYC).", "Together these used 17 vCPU-minutes."]}}